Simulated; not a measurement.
{"formula": "ScZr14Nb", "space_group": "Amm2", "property": "plasma frequency and Fermi velocity", "method": {"name": "r²SCAN", "program": "The DFT code and BoltzTraP2 26.3.1", "known_error": "In our tests on 28 metals, its plasma frequencies missed the measured ones by 13% in the median and were mostly too high, most of all in the magnets Fe and FeSn, at 1.7 and 2.6 times the measured."}, "notes": ["BoltzTraP2 interpolated the bands from 1767 irreducible k-points. The sums over the Fermi surface are at 300 K, without spin–orbit coupling. The plasma frequency is Drude's, unscreened. All electrons are taken to have one mean free path λ, which isn't calculated. Correlations that make electrons heavier are left out."], "values": {"plasma_frequency_eV": 2.26, "rms_fermi_velocity_1e5_m_per_s": 2.02, "resistivity_times_mean_free_path_1e-16_ohm_m2": 21.4, "lowest_plasma_frequency_eV": 1.71, "highest_plasma_frequency_eV": 2.49, "resistivity_times_mean_free_path_along_best_axis_1e-16_ohm_m2": 16.9, "resistivity_times_mean_free_path_along_worst_axis_1e-16_ohm_m2": 39.9}, "structure": {"cell": {"a": 9.68, "b": 7.887, "c": 9.668}, "sites": [["Sc", "2a", 0, 0, 0], ["Zr", "2b", 0.5, 0, 0.0084], ["Zr", "2b", 0.5, 0, 0.566], ["Zr", "4c", 0.2319, 0, 0.2289], ["Zr", "4c", 0.2687, 0, 0.7773], ["Zr", "4d", 0, 0.2127, 0.7252], ["Zr", "4e", 0.5, 0.2081, 0.2813], ["Zr", "8f", 0.2446, 0.2146, 0.5029], ["Nb", "2a", 0, 0, 0.4422]], "relaxed_in": "r²SCAN", "starting_structure": "a calculated one from the Alexandria database"}, "ground_state": {"method": "r²SCAN", "program": "dft", "energy_above_hull_meV_per_atom": 86, "magnetic_order": "none"}, "notes_on_the_results": {"notes": ["The plasma frequency is 2.49 eV along c, 2.48 along b and 1.71 along a, with a root mean square of 2.26. On their own k-mesh, these sums have 1.10 states per eV and atom at the Fermi level.", "The resistivity times λ is 16.9 × 10⁻¹⁶ Ω m² along b, 17.9 along c and 39.9 along a, with a harmonic mean of 21.4."]}, "run_times": {"this_property": ["r²SCAN single point with band energies, 10 runs (16 atoms, 144 k-points): from 23 s (bands at 42 k-points) to 2.6 min (bands at 883 k-points) on 16 vCPUs, summing to 13 min.", "BoltzTraP2, band interpolation and Boltzmann transport, 5 runs (16 atoms): from 3 s (16 bands, 42 irreducible k-points) to 19 s (17 bands, 1,767 irreducible k-points) on 4 vCPUs (Intel Xeon), summing to 36 s.", "Together these used 3.5 vCPU-hours."]}}